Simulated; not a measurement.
{"property": "core-level binding energies and their shifts (XPS)", "surface": "Si(111), with one Cl on each top Si atom", "species": "CF2 (difluorocarbene), after a reaction on the surface. It has become CClF2 (with Cl from the slab, bonded to the surface's Si). Within the slab 1 Si–Cl bond opened.", "structure_from": "r²SCAN+rVV10 in our DFT code relaxed it, after a search with a learned potential. That search was for the whole adsorbate and met this product on the way, so other products may lie lower, and the barrier to it wasn't calculated. In that functional it lies at -0.82 eV from the clean slab and the free adsorbate.", "series": ["Core levels of the products of the adsorption of CF2 on Si(111), changing how the surface is ended"], "slab": "The slab was cut from the bulk crystal, with 3 bilayers and an H-capped back. The lowest bilayer and its H are held. Here its cell has 54 Si, 9 H, 9 Cl, C and 2 F in all, on 1.15 nm², which makes 0.87 of the added species per nm².", "definition": "A binding energy is the energy that takes one electron out of that atom's core shell, with the other electrons relaxed and the nuclei held, as in the main line of an X-ray photoelectron spectrum (XPS). It counts from the clean face's vacuum level, with the substrate's own lines held where they are on the clean face, as spectra are aligned in practice. A measured spectrum counts from the sample's Fermi level, and so lies several eV lower, so it's the distances between the lines here, the substrate's included, that compare with one. A shift is this line less the other, so that a positive one is a higher binding energy. Its initial-state part is the change in the depth of the shell's Kohn–Sham level without a hole, and its final-state part is the rest, which is negative where the hole is better screened. Satellites, multiplets and vibrations are left out.", "method": "Plane-wave PAW DFT in VASP 6.6.1, in r²SCAN, HSE06 and PBEsol, all on that one structure, with a cutoff of 450 eV, real-space projectors, Gaussian smearing of 0.05 eV, a shifted 2×2 mesh, and the Coulomb kernel cut off across the vacuum. The PAW files are Si_GW, H, Cl_GW, C and F. Each energy is the difference of two self-consistent total energies, with and without the hole (ΔSCF). The hole is spherical and has no spin, and the rest of the core is frozen. The runs have no spin. The electron leaves the slab. Our own classical correction turns the thin slab, with a hole in every cell, into a thick solid with one hole. It treats the hole as a charge in a layered dielectric (after Komsa and Pasquarello, Phys. Rev. Lett. 110, 095505, 2013), whose permittivity is the slab's own answer to a field in r²SCAN. With a hole the bands' fillings are held, with few or no empty bands, so VASP's warnings of too few bands and of their order are expected. The energy is minimised until a step gains under 3 meV, or for at most 16 steps (twice, if those still gain over 30), in PBEsol from the ground state's orbitals, and then in each other functional from the last one's. That aims at the state which grows out of the ground state, though where the hole pulls an empty level down, electrons can drift into it. HSE06 took one point of that mesh, plus r²SCAN's change from there to the whole mesh. Charges are Bader's, from critic2, and count the hole's own. They're only a rough guide to a shift, since a hole makes its atom's basin swell, and the border between two atoms of one element moves easily. So a species' gain of Bader electrons overstates what the hole draws from the slab, most of all where its atom is bonded to the surface. A bond here is a distance within about 0.4 Å of the sum of two covalent radii.", "scale": "The calculation gives only differences, so each functional is made to match one measured line of each element, which no shift depends on: C 1s at 290.84 eV in CH4 gas (as given by Wang and Chong, 2025); F 1s at 694.31 eV in HF gas (as given by Beach, 1985); Si 2p3/2 at 107.1 eV in SiH4 gas (our estimate from the 107.3 eV that Ozaki et al., 2016 give for Si 2p, which we take for the doublet's centre); Cl 2p3/2 at 207.39 eV in HCl gas (as given by Beach, 1985).", "known_errors": "Our lab check was on bare and ended faces of Si, Ge, diamond and SiC, small organic molecules on Si and Ge, and bare III–V faces. r²SCAN missed 31 measured shifts between two lines of one element in one sample by 0.12 eV on average, or 25% of their mean size (HSE06 by 0.12 eV and PBEsol by 0.14 eV), and by 0.6 at most, and had the right sign in 24 of the 25 of 0.2 eV or more. It missed 6 distances between lines of unlike elements by 0.17 eV on average, or 0.06% (HSE06 by 0.16 eV and PBEsol by 0.24 eV), and by 0.3 at most. In a change of those from one species or surface to another it missed by 0.23 eV, or 25% of the changes' mean size. That met our own marks. On the molecules by which we chose the PAW files, r²SCAN's shifts differed on average from those of all-electron PySCF, whose whole core relaxes, by 0.05 eV for C (1%; 10 molecules; 0.03 eV in the final-state part alone), 0.03 eV for F (3%; 8 molecules; 0.01 eV in the final-state part alone), 0.18 eV for Si (7%; 6 molecules; 0.11 eV in the final-state part alone) and 0.09 eV for Cl (3%; 7 molecules; 0.03 eV in the final-state part alone). In tests on a few insulators and semiconductors, a line moved by 0.03 eV on average and 0.16 at most with the holes twice as far apart, at the same coverage (21 holes, in PBEsol); by 0.03 eV on average and 0.10 at most with a thicker slab (9 holes, in PBEsol); by 0.01 eV on average and 0.08 at most with a finer k-mesh (15 holes, in PBEsol); by 0.03 eV on average and 0.13 at most with a cutoff of 600 eV and exact projectors (9 holes, in r²SCAN). No shift of a surface species from a free molecule was checked against measurements, and such a one also has the error of the face's vacuum level. The lines are for this coverage, and include the field of the species in the other cells. In three PBEsol tests outside metals, a quarter of the coverage moved a line by 0.14 to 0.37 eV, or 14 to 27% of the species' change to the vacuum level. A line also depends on its structure: bonds 0.02 Å shorter moved one molecule's Hf 4f by 0.22 eV.", "substrate": {"about": "Its own lines are of a hole on one atom near the clean slab's middle, which is only 6 Å under its outermost atoms, moved by their initial-state shifts to the mean of that element's atoms there.", "binding_energy_eV": {"Si 2p3/2": {"r²SCAN": 105.07, "HSE06": 105.23, "PBEsol": 105.14}}, "electronic_permittivity_in_the_slab's_middle_in_r²SCAN": 11.1, "change_of_the_vacuum_level_from_the_clean_face's_in_r²SCAN_eV": 0.04}, "lines": [{"line": "C 1s", "atom": "C1", "which_is": "C in CF2, bonded to 2 F, and to Cl and Si of the surface", "atoms_like_it_with_itself": 1, "bond_lengths_ang": {"F": [1.35, 1.35], "surface Cl": [1.76], "surface Si": [1.96]}, "height_over_the_clean_face's_outermost_heavy_atom_ang": -0.1, "binding_energy_eV": {"r²SCAN": 294.9, "HSE06": 295.1, "PBEsol": 294.74}, "shifts": [{"from": "free CF2's C bonded to 2 F", "eV": {"r²SCAN": -3.29, "HSE06": -3.46, "PBEsol": -3.37}, "initial-state_part_in_r²SCAN_eV": 0.82, "final-state_part_in_r²SCAN_eV": -4.11}], "in_r²SCAN": {"bader_charge_without_and_with_the_hole_e": [0.81, 0.24], "species'_gain_of_bader_electrons_with_the_hole": 0.79, "correction_for_the_hole's_images_already_included_eV": 2.66}}, {"line": "F 1s", "atom": "F2", "which_is": "F in CF2, bonded to C", "atoms_like_it_with_itself": 2, "bond_lengths_ang": {"C": [1.35]}, "height_over_the_clean_face's_outermost_heavy_atom_ang": 0.3, "binding_energy_eV": {"r²SCAN": 692.03, "HSE06": 692.02, "PBEsol": 691.97}, "shifts": [{"from": "free CF2's F bonded to C", "eV": {"r²SCAN": -3.46, "HSE06": -3.45, "PBEsol": -3.56}, "initial-state_part_in_r²SCAN_eV": -0.9, "final-state_part_in_r²SCAN_eV": -2.56}], "in_r²SCAN": {"bader_charge_without_and_with_the_hole_e": [-0.67, 0.03], "species'_gain_of_bader_electrons_with_the_hole": 0.41, "correction_for_the_hole's_images_already_included_eV": 2.73}}, {"line": "Si 2p3/2", "atom": "Si3", "which_is": "surface Si bonded to 3 Si, and to C of the species", "atoms_like_it_with_itself": 1, "bond_lengths_ang": {"Si": [2.35, 2.35, 2.35], "species C": [1.96]}, "height_over_the_clean_face's_outermost_heavy_atom_ang": -2.0, "binding_energy_eV": {"r²SCAN": 105.39, "HSE06": 105.55, "PBEsol": 105.4}, "shifts": [{"from": "the substrate's own line", "eV": {"r²SCAN": 0.32, "HSE06": 0.32, "PBEsol": 0.26}, "initial-state_part_in_r²SCAN_eV": 0.11, "final-state_part_in_r²SCAN_eV": 0.21}], "in_r²SCAN": {"bader_charge_without_and_with_the_hole_e": [0.57, -0.77], "correction_for_the_hole's_images_already_included_eV": 2.47}}, {"line": "Cl 2p3/2", "atom": "Cl4", "which_is": "surface Cl bonded to C of the species", "atoms_like_it_with_itself": 1, "bond_lengths_ang": {"species C": [1.76]}, "height_over_the_clean_face's_outermost_heavy_atom_ang": 0.8, "binding_energy_eV": {"r²SCAN": 205.06, "HSE06": 205.13, "PBEsol": 205.02}, "in_r²SCAN": {"bader_charge_without_and_with_the_hole_e": [-0.19, 0.29], "correction_for_the_hole's_images_already_included_eV": 2.79}}], "agreement_of_the_functionals": {"shifts_whose_sign_they_agree_on": 3, "shifts_whose_sign_they_disagree_on": 0, "their_mean_span": "0.11 eV, or 5% of the shifts' mean size"}, "clean_face's_top_atoms'_binding_energies_in_r²SCAN_eV": ["Cl bonded to Si, 0.0 Å deep: 204.47", "Si bonded to Cl and 3 Si, 2.1 Å deep: 105.86", "Si bonded to 4 Si, 2.8 Å deep: 104.90"], "structure": {"about": "In Å, with z along the outward normal. The atoms with lines are numbered, and the rest of the species and the slab's nearest atoms follow.", "cell_ang": [[11.531, 0.0, 0.0], [-5.766, 9.986, 0.0], [0.0, 0.0, 22.0]], "atoms": ["C1 0.00 0.00 0.00", "F2 0.66 1.11 0.40", "Si3 -0.19 -0.01 -1.95", "Cl4 -1.51 -0.07 0.90", "F 0.76 -1.05 0.39", "Si 1.72 1.12 -2.72", "Si -2.14 1.08 -2.68", "Si -0.17 -2.23 -2.71", "Cl 1.88 3.63 0.05", "Cl 1.88 -3.64 0.06", "Cl -7.89 0.02 0.07", "Cl -4.50 -0.03 0.04", "Cl -2.06 -3.37 0.07", "Si 1.75 3.37 -1.99", "Si 1.76 -3.38 -1.98", "Cl -2.06 3.32 0.08"]}, "run_times": ["the ground state of a slab in VASP, in PBEsol and then r²SCAN, with its answer to a field (75 atoms): 465 s on 16 vCPUs (AMD EPYC).", "the ground state of a slab in VASP, in PBEsol and then r²SCAN and then HSE06 (75 atoms): 462 s on 16 vCPUs (AMD EPYC).", "a core hole of a slab in VASP, in PBEsol and then r²SCAN, 4 runs (75 atoms): 214 to 386 s each on 16 vCPUs (AMD EPYC, Intel Xeon).", "a core hole of a slab in VASP, in PBEsol and then r²SCAN and then HSE06, 4 runs (75 atoms): 351 to 399 s each on 16 vCPUs (AMD EPYC, Intel Xeon)."]}